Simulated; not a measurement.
{"formula": "BaRh2Ge2", "space_group": "I4/mmm", "property": "phonon spectrum", "method": {"name": "harmonic phonons by finite displacements in r²SCAN", "program": "The DFT code for the forces and phonopy 4.13 for the interpolation, with our own scripts for the force constants and sums", "known_error": "In our tests on crystals that r²SCAN makes metals without moments, the entropy at 298 K was typically 2% from the measured one and at worst 13% too low (13 crystals), the highest optical frequency at Γ, without any longitudinal shift, typically 4% and at worst 14% (14), and the zone's boundary wasn't tested."}, "notes": ["The force constants are from frozen waves at 10 distinct wavevectors, on a superlattice that is at least 11 Å across.", "The electrons are smeared by 0.15 eV, which weakens any anomaly that comes from the Fermi surface.", "The sums over the modes are given whether or not the crystal survives to each temperature, and leave out anharmonicity, thermal expansion and the electrons' part.", "The k-points can move a metal's low modes far: in our tests a denser mesh raised one by half in one metal, and made a large imaginary one real in another.", "An instability that the Fermi surface causes between the calculated wavevectors could be missed, as could a weak one to a uniform strain.", "The Debye temperature is that of a Debye spectrum with the same mean frequency, and can lie far from the usual one, which rests on the sound waves.", "The dispersion's lines are in the reciprocal axes of the conventional cell, and run from Γ up to the wave that doubles the primitive cell. A point with * is interpolated, which is least sure for the lowest branches, and can make a real mode imaginary.", "Wavevectors q are in the reciprocal axes of the conventional cell."], "caution": "The crystal's structure or ground state is in some doubt; see the notes after the results.", "structure": {"cell": {"a": 4.186, "c": 12.213}, "sites": [["Ba", "2a", 0, 0, 0], ["Rh", "4d", 0, 0.5, 0.25], ["Ge", "4e", 0, 0, 0.3513]], "relaxed_in": "r²SCAN", "starting_structure": "a calculated one from the Materials Project"}, "values": {"has_imaginary_modes": false, "highest_frequency_cm-1": 263, "optical_frequencies_at_gamma_cm-1": [89, 89, 104, 137, 137, 154, 217, 220, 235, 235, 263, 263], "frequencies_at_zone_boundary_cm-1": {"q = (0, 0, 1)": [52, 52, 60, 71, 71, 94, 137, 137, 156, 211, 234, 234, 237, 263, 263], "q = (1/2, 0, 1/2)": [62, 73, 82, 85, 106, 106, 109, 161, 163, 225, 228, 234, 241, 246, 246], "q = (1/2, 1/2, 0)": [84, 85, 89, 100, 104, 113, 120, 162, 162, 227, 227, 228, 230, 249, 257]}, "dispersion_cm-1": {"(ζ, 0, 0)": {"ζ = 0": [0, 0, 0, 89, 89, 104, 137, 137, 154, 217, 220, 235, 235, 263, 263], "ζ = 1/4*": [50, 51, 78, 89, 90, 93, 131, 150, 151, 213, 223, 239, 240, 256, 256], "ζ = 1/2": [61, 73, 77, 92, 105, 106, 109, 161, 163, 225, 228, 234, 241, 246, 247], "ζ = 3/4*": [33, 66, 73, 74, 97, 105, 130, 151, 154, 208, 232, 238, 239, 256, 257], "ζ = 1": [52, 52, 60, 71, 71, 94, 137, 137, 156, 211, 234, 234, 237, 263, 263]}, "(ζ, ζ, 0)": {"ζ = 0": [0, 0, 0, 89, 89, 104, 137, 137, 154, 217, 220, 235, 235, 263, 263], "ζ = 1/8*": [34, 35, 61, 89, 92, 97, 136, 144, 150, 214, 221, 237, 239, 257, 262], "ζ = 1/4": [62, 64, 82, 88, 99, 104, 130, 147, 158, 216, 224, 237, 242, 247, 258], "ζ = 3/8*": [79, 83, 84, 88, 103, 119, 121, 155, 164, 226, 226, 232, 232, 252, 253], "ζ = 1/2": [84, 85, 89, 100, 104, 113, 120, 162, 162, 227, 227, 228, 230, 249, 257]}, "(0, 0, ζ)": {"ζ = 0": [0, 0, 0, 89, 89, 104, 137, 137, 154, 217, 220, 235, 235, 263, 263], "ζ = 1/4*": [16, 16, 20, 87, 87, 103, 137, 137, 154, 215, 223, 235, 235, 263, 263], "ζ = 1/2": [32, 32, 38, 82, 82, 100, 138, 138, 154, 211, 228, 234, 234, 263, 263], "ζ = 3/4*": [45, 45, 54, 76, 76, 96, 137, 137, 155, 210, 234, 234, 234, 263, 263], "ζ = 1": [52, 52, 60, 71, 71, 94, 137, 137, 156, 211, 234, 234, 237, 263, 263]}}, "density_of_states": {"bin_width_cm-1": 20, "percent_of_modes": [0, 2, 3, 11, 18, 7, 6, 9, 4, 0, 4, 20, 14, 2]}, "mean_frequency_cm-1": 157, "mean_frequency_by_element_cm-1": {"Ba": 84, "Rh": 165, "Ge": 185}, "debye_temperature_of_the_mean_frequency_K": 301, "widest_gap_cm-1": 42, "branch_groups": [{"branches": 9, "range_cm-1": [0, 166], "kinetic_energy_percent": {"Rh": 42, "Ba": 33, "Ge": 25}}, {"branches": 6, "range_cm-1": [208, 263], "kinetic_energy_percent": {"Ge": 62, "Rh": 38}}], "zero_point_energy_meV_per_atom": 29.2, "vibrational_free_energy_meV_per_atom": {"50 K": 28, "100 K": 24, "200 K": 3, "298 K": -29, "600 K": -170, "1000 K": -416}, "vibrational_entropy_J_per_K_mol_atoms": {"50 K": 4.4, "100 K": 12.9, "200 K": 26.5, "298 K": 35.7, "600 K": 52.6, "1000 K": 65.2}, "isochoric_heat_capacity_J_per_K_mol_atoms": {"50 K": 8.3, "100 K": 16.4, "200 K": 22.1, "298 K": 23.6, "600 K": 24.6, "1000 K": 24.8}, "isochoric_specific_heat_at_298_K_J_per_g_K": 0.241, "mean_on_site_force_constant_N_per_m": {"Ba": 61, "Rh": 193, "Ge": 166}, "rms_displacement_along_one_axis_at_298_K_Å": {"Ba": 0.097, "Rh": 0.08, "Ge": 0.085}, "rms_displacement_along_one_axis_at_0_K_Å": {"Ba": 0.039, "Rh": 0.036, "Ge": 0.04}, "rms_displacement_by_axis_at_298_K_Å": {"Ba": {"c": 0.096, "perpendicular to c": 0.098}, "Rh": {"c": 0.099, "perpendicular to c": 0.069}, "Ge": {"c": 0.098, "perpendicular to c": 0.078}}}, "ground_state": {"method": "r²SCAN", "program": "dft", "energy_above_hull_meV_per_atom": 0, "magnetic_order": "none"}, "notes_on_the_results": {"notes": ["The zone's boundary is listed only where a wave doubles the cell. The softest mode there has 62% of its kinetic energy on Rh and 38% on Ge, and moves the atoms mostly perpendicular to c.", "The remaining notes are on the crystal's structure and ground state.", "Learned potentials relaxed some other structures of this formula and put them higher, and DFT didn't calculate them, so one may still be lower."]}, "run_times": {"this_property": ["r²SCAN single point (5 atoms, 1,024 k-points): 17 s on 4 vCPUs (AMD EPYC).", "r²SCAN single point, 35 runs: from 16 s (5 atoms, 1,024 k-points) to 79 s (20 atoms, 256 k-points) on 16 vCPUs, summing to 29 min.", "phonopy, phonon spectrum and thermal properties from given force constants (5 atoms): 2 s on 4 vCPUs (Intel Xeon).", "phonopy, phonon density of states from given force constants (5 atoms): 1 s on 4 vCPUs (Intel Xeon).", "phonopy, phonon dispersion from given force constants (5 atoms): 1 s on 4 vCPUs (AMD EPYC).", "Together these used 7.8 vCPU-hours."]}}